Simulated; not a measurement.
{"formula": "Rb3LiCd2H8", "space_group": "P-3m1", "property": "orbital make-up of the electronic states", "method": {"name": "r²SCAN, with Löwdin's projections of the states", "program": "our DFT code", "known_error": "In our tests on 61 crystals, our DFT code and VASP agreed within 0.05 eV on a centre and 1 point on a share nine times in ten, but another choice of orbitals often changes a share by 10 to 60% of itself, and typically moves a centre by 0.1 eV, or by 0.3 for an early metal's d and 0.7 for a metal's p."}, "notes": ["Our DFT code projects the states on free atoms' orbitals, made orthogonal by Löwdin's method, and our own script averages over energy, so counts and shares are approximate.", "A shell's centre is the mean energy of the middle 80% of its filled states, over all its element's atoms, and its marks are the means around their 10% and 90% points. Its count includes its share of the bonds, so a formally empty shell has one too.", "In our tests against measurement (in arXiv:1505.05245 and arXiv:2007.11150), r²SCAN put the d states of Zn and Cd 1.6 to 3.2 eV too high.", "Energies are from the valence-band top, and states are counted down to −12 eV, or −17 for Rb 4p and Cd 4d. A shell may have gaps between its marks, so its centre is a mean and needn't be a level. Weight in a distant band can pull a mark far out, and the centre too.", "The shares of the highest filled and the lowest empty state are means over any states that are degenerate with them. Those within 0.3 eV can differ, since a flatter band nearby can outweigh that state.", "These states are calculated without spin–orbit coupling, which would split Rb 4p.", "The remaining notes are on the crystal's structure and ground state.", "The gap in r²SCAN is typically 20 to 30% too narrow, by our tests."], "caution": "Some of these results are doubtful; see the notes after them.", "structure": {"cell": {"a": 5.998, "c": 7.949}, "sites": [["Rb", "1a", 0, 0, 0], ["Rb", "2d", "1/3", "2/3", 0.3295], ["Li", "1b", 0, 0, 0.5], ["Cd", "2d", "1/3", "2/3", 0.7592], ["H", "2d", "1/3", "2/3", 0.9824], ["H", "6i", 0.1689, 0.8311, 0.6643]], "relaxed_in": "r²SCAN", "starting_structure": "a calculated one from the Alexandria database"}, "values": {"filled_shells": {"Rb 4p": {"electrons_per_atom": 6.0, "centre_eV": -9.96, "lower_mark_eV": -10.2, "upper_mark_eV": -9.8}, "Cd 4d": {"electrons_per_atom": 10.0, "centre_eV": -6.86, "lower_mark_eV": -7.1, "upper_mark_eV": -6.4}, "H 1s": {"electrons_per_atom": 1.6, "centre_eV": -1.23, "lower_mark_eV": -4.7, "upper_mark_eV": -0.2}}, "shares_within_0.3_eV_of_the_valence_band_top_percent": {"H 1s": 87, "Cd 4d": 5, "the rest": 8}, "shares_within_0.3_eV_of_the_conduction_band_bottom_percent": {"H 1s": 7, "the rest": 93}, "shares_of_the_highest_filled_state_percent": {"H 1s": 89, "Cd 4d": 5, "the rest": 6}, "shares_of_the_lowest_empty_state_percent": {"H 1s": 1, "the rest": 99}}, "ground_state": {"method": "r²SCAN", "program": "our DFT code", "energy_above_hull_meV_per_atom": 27, "magnetic_order": "none"}, "notes_on_the_results": {"notes": ["The highest energy at which Rb 4p holds most of the states is −9.72 eV, and the next band begins 2.65 eV above that.", "The rest of the states lies in shells that aren't named, such as most elements' outer s, or in no orbital, as between the atoms. At the conduction-band bottom it is so large that the named shells are a poor description. Most metals' empty p shells aren't projected on, so their neighbours' counts and shares take in part of that weight."]}, "run_times": {"this_property": ["Our DFT code, r²SCAN single point with density of states (14 atoms, 100 k-points, 847-point k-mesh for the density of states): 14 s on 16 vCPUs (Intel Xeon)."]}}